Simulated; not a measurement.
{"formula": "GdOs2", "space_group": "P6_3/mmc", "property": "magnetic moments under pressure", "method": {"name": "r²SCAN, from cells of slightly less and more volume with the shape and atoms relaxed, at 0 K", "program": "dft", "known_error": "In our tests of r²SCAN on three strongly magnetic metals, the net moment's fall with pressure was within 12% of the measured one in two of them, but three times too small in YFe₂, and in 29 crystals whose d ln m/d ln V was 1 or more, another meta-GGA found no magnetic order in half, and typically differed by a factor of two in the rest."}, "notes": ["The values leave out spin–orbit coupling.", "The remaining notes are on the crystal's structure and ground state.", "r²SCAN can choose the wrong magnetic order in a metal."], "caution": "The crystal's structure or ground state is in some doubt; see the notes after the results.", "values": {"log_moment_slope_with_log_volume": 0.38, "hydrostatic_bulk_modulus_GPa": 216}, "structure": {"cell": {"a": 5.289, "c": 8.96}, "sites": [["Gd", "4f", "1/3", "2/3", 0.0658], ["Os", "2a", 0, 0, 0], ["Os", "6h", 0.8295, 0.659, 0.25]], "relaxed_in": "r²SCAN", "starting_structure": "a measured one from the Crystallography Open Database"}, "ground_state": {"method": "r²SCAN", "program": "dft", "energy_above_hull_meV_per_atom": 0, "magnetic_order": "ferromagnetic"}, "notes_on_the_results": {"notes": ["With 2% less and more volume (steps of 0.02 in ln V), and the shape and atoms relaxed, in the same magnetic order, the pressure changes by +4.51 and −4.13 GPa, which is a bulk modulus of 216 GPa. Each 1% of volume changes a by 0.31% and c by 0.37%.", "The integral of the spin density's size, which is 2.64 μB per atom, changes by −0.73% when squeezed and by +0.77% when stretched, so d ln m/d ln V is 0.38. The net moment changes by +0.036 and −0.037 μB per formula unit.", "The remaining notes are on the crystal's structure and ground state.", "Learned potentials relaxed some other structures of this formula and put them higher, and DFT didn't calculate them, so one may still be lower."]}, "run_times": {"this_property": ["r²SCAN relaxation in a fixed cell, 7 runs (12 atoms, 600 k-points, spin-polarised): from 31 s (3 steps) to 47 s (4 steps) on 16 vCPUs (AMD EPYC), summing to 4.3 min."]}}